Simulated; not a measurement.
{"formula": "YbAl3", "space_group": "Pm-3m", "property": "orbital make-up of the electronic states", "method": {"name": "r²SCAN, with Löwdin's projections of the states", "program": "our DFT code", "known_error": "In our tests on 61 crystals, our DFT code and VASP agreed within 0.05 eV on a centre and 1 point on a share nine times in ten, but another choice of orbitals often changes a share by 10 to 60% of itself, and typically moves a centre by 0.1 eV, or by 0.3 for an early metal's d and 0.7 for a metal's p."}, "notes": ["Our DFT code projects the states on free atoms' orbitals, made orthogonal by Löwdin's method, and our own script averages over energy, so counts and shares are approximate.", "A shell's centre is the mean energy of the middle 80% of its filled states, over all its element's atoms, and its marks are the means around their 10% and 90% points. Its count includes its share of the bonds, so a formally empty shell has one too.", "Energies are from the Fermi level, and states are counted down to −12 eV, or −17 for Yb 5d and Al 3p. A shell may have gaps between its marks, so its centre is a mean and needn't be a level. Weight in a distant band can pull a mark far out, and the centre too.", "Densities of states are of both spins, and are converged to about 5%, except beside narrow peaks and in dips. Those at the Fermi level are averaged over about 0.1 eV, so beside a steep edge they take in its tail.", "The rest of the states lies in shells that aren't named, such as most elements' outer s, or in no orbital, as between the atoms. Most metals' empty p shells aren't projected on, so their neighbours' counts and shares take in part of that weight.", "The d shell of Yb is wide enough to take in part of the neighbours' states, so its weight in the filled states and at the Fermi level can be too high.", "These states are calculated without spin–orbit coupling, which would split Yb 4f.", "The remaining notes are on the crystal's structure and ground state.", "r²SCAN binds trivalent Yb too weakly, by about 0.6 eV for each Yb atom beyond its usual error, and divalent YbCl₂ by 0.4, in our tests against measurement. It also puts Yb's filled 4f levels too high, which narrows the gap of a compound of divalent Yb or closes it."], "caution": "The crystal's structure or ground state is in some doubt; see the notes after the results.", "structure": {"cell": {"a": 4.198}, "sites": [["Yb", "1a", 0, 0, 0], ["Al", "3c", 0, 0.5, 0.5]], "relaxed_in": "r²SCAN", "starting_structure": "a calculated one from the Materials Project"}, "values": {"filled_shells": {"Yb 5d": {"electrons_per_atom": 2.7, "centre_eV": -2.82, "lower_mark_eV": -6.6, "upper_mark_eV": -0.6}, "Yb 4f": {"electrons_per_atom": 13.6, "centre_eV": -0.44, "lower_mark_eV": -0.6, "upper_mark_eV": -0.3}, "Al 3p": {"electrons_per_atom": 1.9, "centre_eV": -2.99, "lower_mark_eV": -6.9, "upper_mark_eV": -0.7}}, "states_at_the_fermi_level_per_eV_per_atom": 0.46, "mean_states_per_eV_per_atom_in_ranges_from_the_fermi_level": {"−1.5 to 0 eV": 2.7, "−0.3 to 0 eV": 0.95, "0 to 0.3 eV": 0.37, "0 to 1.5 eV": 0.33}, "shares_at_the_fermi_level_percent": {"Yb 4f": 39, "Al 3p": 31, "Yb 5d": 24, "the rest": 5}, "states_at_the_fermi_level_per_eV_per_atom_of_its_element": {"Yb 5d": 0.45, "Yb 4f": 0.72, "Al 3p": 0.19}}, "ground_state": {"method": "r²SCAN", "program": "our DFT code", "energy_above_hull_meV_per_atom": 0, "magnetic_order": "none"}, "notes_on_the_results": {"notes": ["Within 1.5 eV of the Fermi level the density of states, per eV and atom and averaged over about 0.1 eV, is highest (12.94) at −0.45 eV. It stays above half of that from −0.58 to −0.33 eV. Within 1.5 eV of the Fermi level it is lowest (0.28) at +1.10 eV.", "The remaining notes are on the crystal's structure and ground state.", "Learned potentials relaxed some other structures of this formula and put them higher, and DFT didn't calculate them, so one may still be lower.", "Spin–orbit coupling takes the ground state's density of states at the Fermi level from 0.46 to 0.72 per eV per atom. So large a change may come from a sharp peak, and is then unreliable."]}, "run_times": {"this_property": ["Our DFT code, r²SCAN single point with density of states (4 atoms, 9×9×9 k-mesh, 16×16×16 k-mesh for the density of states): 8 s on 4 vCPUs (AMD EPYC)."]}}